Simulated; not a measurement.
{"formula": "NiP2O7", "space_group": "P2_1", "property": "orbital make-up of the electronic states", "method": {"name": "r²SCAN+U (U = 2.4 eV on Ni), with Löwdin's projections of the states", "program": "our DFT code", "known_error": "In our tests on eleven compounds of Cr to Ni, VASP's U, which acts on other orbitals than our DFT code's, gave the d states 1 to 9 points more of the valence edge, in one made the lowest empty state another band's, and moved the d states' centre up by up to 0.4 eV and the anion's p down by up to 0.6 in the five where those were compared, while another choice of orbitals often changes a share by 10 to 60% of itself."}, "notes": ["Our DFT code projects the states on free atoms' orbitals, made orthogonal by Löwdin's method, and our own script averages over energy, so counts and shares are approximate.", "A shell's centre is the mean energy of the middle 80% of its filled states, over all its element's atoms, and its marks are the means around their 10% and 90% points. Its count includes its share of the bonds, so a formally empty shell has one too.", "What a shell has below the lowest energy that is counted, as in the 2s bands of N, O and F, is left out, so its count can be short.", "Energies are from the valence-band top, and states are counted down to −12 eV. A shell may have gaps between its marks, so its centre is a mean and needn't be a level. Weight in a distant band can pull a mark far out, and the centre too.", "The U lowers the filled states of the shell that it acts on and raises the empty ones, so these figures depend on its size.", "The shares of the highest filled and the lowest empty state are means over any states that are degenerate with them. Those within 0.3 eV can differ, since a flatter band nearby can outweigh that state.", "The rest of the states lies in shells that aren't named, such as most elements' outer s, or in no orbital, as between the atoms. Most metals' empty p shells aren't projected on, so their neighbours' counts and shares take in part of that weight.", "The remaining notes are on the crystal's structure and ground state.", "In a compound of low-spin Fe, Co or Ni without moments, the gap in r²SCAN+U can be too wide as well as too narrow."], "caution": "The crystal's structure or ground state is in some doubt; see the notes after the results.", "values": {"filled_shells": {"Ni 3d": {"electrons_per_atom": 7.9, "centre_eV": -3.9, "lower_mark_eV": -6.1, "upper_mark_eV": -1.4}, "P 3p": {"electrons_per_atom": 1.1, "centre_eV": -5.25, "lower_mark_eV": -8.5, "upper_mark_eV": -2.0}, "O 2p": {"electrons_per_atom": 4.9, "centre_eV": -2.93, "lower_mark_eV": -7.0, "upper_mark_eV": -0.4}}, "shares_within_0.3_eV_of_the_valence_band_top_percent": {"O 2p": 95, "Ni 3d": 4, "the rest": 2}, "shares_within_0.3_eV_of_the_conduction_band_bottom_percent": {"Ni 3d": 52, "O 2p": 38, "P 3p": 2, "the rest": 8}, "shares_of_the_highest_filled_state_percent": {"O 2p": 95, "Ni 3d": 3, "the rest": 2}, "shares_of_the_lowest_empty_state_percent": {"Ni 3d": 55, "O 2p": 33, "P 3p": 3, "the rest": 9}}, "structure": {"cell": {"a": 4.621, "b": 7.582, "c": 6.729, "beta": 105.83}, "sites": [["Ni", "2a", 0.2213, 0, 0.2282], ["P", "2a", 0.2255, 0.7323, 0.6005], ["P", "2a", 0.3892, 0.3213, 0.008], ["O", "2a", -0.0584, 0.6932, 0.6678], ["O", "2a", 0.1497, 0.4623, 0.9625], ["O", "2a", 0.1103, 0.8353, 0.4013], ["O", "2a", 0.2825, 0.1308, 0.0108], ["O", "2a", 0.4238, 0.8679, 0.7619], ["O", "2a", 0.4122, 0.5672, 0.5885], ["O", "2a", 0.4019, 0.8119, 0.1335]], "relaxed_in": "r²SCAN+U (U = 2.4 eV on Ni)", "starting_structure": "a calculated one from the Alexandria database"}, "ground_state": {"method": "r²SCAN+U", "program": "our DFT code", "energy_above_hull_meV_per_atom": 193, "magnetic_order": "none"}, "notes_on_the_results": {"notes": ["The remaining notes are on the crystal's structure and ground state.", "The crystal's relaxation moved far from the starting structure."]}, "run_times": {"this_property": ["Our DFT code, r²SCAN+U single point with density of states (20 atoms, 96 k-points, 936-point k-mesh for the density of states): 85 s on 16 vCPUs (AMD EPYC)."]}}